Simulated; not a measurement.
{"formula": "SbCl3F2", "space_group": "I-4", "property": "spin–orbit splittings at the band edges", "method": {"name": "r²SCAN with spin–orbit coupling", "program": "dft", "known_error": "In our tests on 11 semiconductors with no atom heavier than tellurium, r²SCAN's split-off energies were typically 5% under the measured ones (in Carrier and Wei, arXiv:cond-mat/0403409), while its gaps are usually too narrow, and its spin splittings have had only one test against measurement (Sakano et al., arXiv:1205.3005)."}, "notes": ["The bands, and so the gap, were made self-consistent with spin–orbit coupling, with no atom moved.", "Coordinates of k are in the reciprocal axes of the conventional cell.", "The remaining notes are on the crystal's structure and ground state.", "In a crystal of molecules, the gap in r²SCAN+rVV10 was typically 35 to 45% narrower than by G₀W₀ in our tests."], "values": {"r²SCAN_gap_without_the_coupling_eV": 2.46, "r²SCAN_gap_with_the_coupling_eV": 2.46, "valence_top_at": "zone-boundary point k = (1, 0, 0)", "conduction_bottom_at": "Γ", "valence_spin_splitting_meV": 0, "valence_spin_splitting_coefficient_α_eV_Å": "under 0.05", "conduction_spin_splitting_meV": 0, "conduction_spin_splitting_coefficient_α_eV_Å": "under 0.05"}, "structure": {"cell": {"a": 12.787, "c": 7}, "sites": [["Sb", "8g", 0.0459, 0.2234, 0.0198], ["Cl", "8g", 0.04, 0.1838, 0.3403], ["Cl", "8g", 0.0649, 0.635, 0.0166], ["Cl", "8g", 0.1941, 0.7049, 0.4908], ["F", "8g", 0.0394, 0.2056, 0.7536], ["F", "8g", 0.0798, 0.8786, 0.0037]], "relaxed_in": "r²SCAN+rVV10", "starting_structure": "a measured one from the Crystallography Open Database"}, "ground_state": {"method": "r²SCAN+rVV10", "program": "dft", "energy_above_hull_meV_per_atom": 0, "magnetic_order": "none"}, "notes_on_the_results": {"notes": ["Without the coupling, neither edge is a threefold level that lies clear of the other bands, so no split-off energy is given.", "Spins at the valence edge: the band's two branches lie within 1 meV of each other. Near the zone-boundary point k = (1, 0, 0) they have no splitting that is linear in k, or one with a coefficient under 0.05 eV Å. The fit gives about 0.022, which is too small to be resolved here.", "Spins at the conduction edge: the band's two branches lie within 1 meV of each other. Near Γ they have no splitting that is linear in k, or one with a coefficient under 0.05 eV Å. The fit gives about 0.007, which is too small to be resolved here.", "The remaining notes are on the crystal's structure and ground state.", "Its volume ends 8% smaller and its cell's c ends 8% shorter than in the measured structure from which it began. The calculation leaves out thermal and zero-point expansion."]}, "run_times": {"this_property": ["r²SCAN single point (24 atoms, 24 k-points): 22 s on 4 vCPUs (Intel Xeon).", "r²SCAN single point (24 atoms, 81 k-points): 12 s on 16 vCPUs (Intel Xeon).", "r²SCAN single point with band energies (24 atoms, 24 k-points, bands at 27 k-points): 9 s on 16 vCPUs (AMD EPYC).", "r²SCAN single point with band energies (24 atoms, 24 k-points, bands at 6 k-points): 32 s on 4 vCPUs (Intel Xeon).", "r²SCAN+SOC single point with band energies (24 atoms, 24 k-points, with a search for the band edges over many further k-points): 2.1 min on 16 vCPUs (Intel Xeon).", "Together these used 43 vCPU-minutes."]}}